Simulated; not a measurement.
{"conductor": "WSi2 (C11b)", "boundary": "(314) twin boundary", "disorientation_deg": 65, "series": ["The resistance of grain boundaries in WSi2 (C11b): twins by 180° about the boundary's normal", "The resistance of the (314) twin boundary in C11b conductors"], "method": "Landauer transmission at zero bias between two semi-infinite perfect crystals, from plane-wave PAW DFT in our DFT code, in r²SCAN, PBEsol, LAK (the meta-GGA of Lebeda, Aschebrock and Kümmel) and PBEsol+SOC (with spin–orbit coupling), all on one structure. The junction's potential comes from a slab of 231 atoms, with about 25 Å or more of each crystal, k-points that span 38 Å or more, a Gaussian smearing of 0.1 eV and no search for lower electronic states. In r²SCAN, PBEsol and PBEsol+SOC the program then solved that slab again with Fermi–Dirac occupations at 300 K, on k-points that it chose for an error of 1% in the resistance (162 inequivalent ones in r²SCAN, where the table of runs counts the first run's). Each crystal's potential comes from a bulk run of its own. The plane waves fade out smoothly around 330 eV in r²SCAN, 330 eV in PBEsol, 570 eV in LAK and 330 eV in PBEsol+SOC. The conductance per area, G, is averaged over the electrons' energies at 300 K, with the atoms at rest, and is summed over 1,458 inequivalent k-points in r²SCAN, which the program refined. With G₁ and G₂ the perfect crystals' ballistic conductances, the specific resistance is 1/G − (1/G₁ + 1/G₂)/2, a formula that takes the arriving electrons' directions to be randomised. 1 fΩ m² is 10⁻¹⁵ Ω m². In LAK we left out the program's second self-consistent run, at 300 K and on refined k-points.", "structure_found_by": "The clean boundary is flat, ordered and at 0 K. 3,428 trials on interatomic potentials, ranked by the learned potential PET-MAD, proposed its forms, at the crystal's own composition. r²SCAN relaxed the best in a periodic bicrystal, whose boundaries are about 14 Å apart, and this is the lowest that ended soundly, or the simplest that ties with it. It was then set between two perfect crystals at r²SCAN's lattice, which were held at the offset of that bicrystal's grains, and r²SCAN relaxed the 20 Å between them again, in a slab with about 7 Å or more of each.", "tests": "On 15 ordered grain boundaries in 11 conductors, 25 Å of each crystal in the slab changed the resistance by at most 0.5%. Relaxing a region about 10 Å thicker around each of those boundaries changed its resistance by at most 2%. As a second code, SIESTA with TBtrans repeated 200 of our smaller ordered boundaries in PBEsol, on the same structures and by the same formula. Of those, 95 had a guest, and 183 were drawn at random. It gave no result on 2 more. Our DFT code's whole resistance differed from SIESTA's by a median 1.3%, and by at most 20%.", "lab_check": "We found no usable measurement of the resistance of a boundary or fault in such a compound. On elemental metals' clean boundaries this method missed its lab check, as in earlier studies, since real polycrystals resisted up to several times as much.", "doubts": ["Some of these results are doubtful; see the notes after them."], "results": {"r²SCAN": {"specific_resistance_fOhm_m2": 7.86, "conductance_per_fOhm_m2": 0.06852, "perfect_crystal's_ballistic_conductance_per_fOhm_m2": 0.149, "percent_of_channels_reflected": 53.9, "program's_estimate_of_the_k_sum's_error_in_the_conductance_percent": 0.6}, "PBEsol": {"specific_resistance_fOhm_m2": 7.84, "conductance_per_fOhm_m2": 0.0708, "perfect_crystal's_ballistic_conductance_per_fOhm_m2": 0.159, "percent_of_channels_reflected": 55.5, "program's_estimate_of_the_k_sum's_error_in_the_conductance_percent": 0.6}, "LAK": {"specific_resistance_fOhm_m2": 7.94, "conductance_per_fOhm_m2": 0.06687, "perfect_crystal's_ballistic_conductance_per_fOhm_m2": 0.143, "percent_of_channels_reflected": 53.1, "program's_estimate_of_the_k_sum's_error_in_the_conductance_percent": 0.9}, "PBEsol+SOC": {"specific_resistance_fOhm_m2": 9.04, "conductance_per_fOhm_m2": 0.06439, "perfect_crystal's_ballistic_conductance_per_fOhm_m2": 0.154, "percent_of_channels_reflected": 58.2, "program's_estimate_of_the_k_sum's_error_in_the_conductance_percent": 0.7}}, "range_across_methods_as_percent_of_their_mean": 14.6, "resistivity_that_one_such_boundary_across_a_line_every_10_nm_would_add_uOhm_cm": {"r²SCAN": 78.6, "PBEsol": 78.4, "LAK": 79.4, "PBEsol+SOC": 90.4}, "copper_calculated_likewise": {"boundary": "Σ5 (210)[001] symmetric tilt boundary", "specific_resistance_fOhm_m2": {"r²SCAN": 0.142, "PBEsol": 0.14, "LAK": 0.146}, "this_boundary's_over_that": {"r²SCAN": 55, "PBEsol": 56, "LAK": 54}}, "the_boundary": {"about": "In r²SCAN, for the clean boundary in the periodic bicrystal. A bond joins unlike atoms within 3.27 Å. An atom is disturbed if its neighbours lie, as a root mean square, over a tenth of the shortest bond from their places in either grain.", "lattice_constants_A": [3.212, 3.212, 7.804], "energy_J_m2": 2.15, "excess_volume_A3_per_A2": 0.24, "repeat's_area_A2": 44.7, "the_boundary's_plane_is": "no mirror or glide plane", "disturbed_atoms_per_nm2": 35.8, "net_bonds_missing_per_nm2": 6.7, "shortest_distances_A": {"bicrystal": {"Si–Si": 2.26, "Si–W": 2.45, "W–W": 2.96}, "bulk": {"Si–Si": 2.58, "Si–W": 2.61, "W–W": 3.21}}}, "its_electrons": {"method": "r²SCAN", "percent_reflected_at_0.15_eV_below_the_Fermi_level_at_it_and_0.15_eV_above": [55, 53, 60], "least_and_most_Bader_charge_e": {"between_the_crystals": {"W": [0.01, 0.31], "Si": [-0.22, 0.0]}, "in_the_lower_crystal": {"Si": -0.04, "W": 0.08}}}, "structure": {"repeat_in_the_plane_A": [[4.5146, 0.0, 0.0], [-2.23, 9.8956, 0.0]], "lower_crystal": {"fills_the_heights_below_A": 3.836, "vectors_A": [[4.5146, 0.0, 0.0], [-2.23, 9.8956, 0.0], [1.1423, 2.8632, 0.9008]], "atoms_A": [["W", 4.511, 2.037, 5.79], ["Si", 2.253, 2.558, 6.997], ["Si", 0.025, 3.072, 8.187]]}, "atoms_between_A": [["W", -0.008, 6.207, 3.992], ["Si", 1.108, 3.862, 4.29], ["Si", 2.251, 1.519, 4.585], ["W", 1.136, 9.072, 4.889], ["Si", 2.247, 6.726, 5.191], ["Si", 3.388, 4.376, 5.48], ["W", -0.006, 2.044, 5.796], ["Si", -1.123, 9.597, 6.097], ["Si", 0.013, 7.241, 6.377], ["W", 1.128, 4.899, 6.686], ["Si", 2.251, 2.568, 7.018], ["Si", 3.39, 0.221, 7.288], ["W", 2.267, 7.757, 7.585], ["Si", -1.136, 5.405, 7.884], ["Si", 0.023, 3.09, 8.219], ["W", 1.131, 0.737, 8.477], ["Si", 0.004, 8.275, 8.777], ["Si", 1.139, 5.919, 9.078], ["W", 2.271, 3.622, 9.419], ["Si", 3.387, 1.291, 9.704], ["Si", 2.283, 8.818, 9.953], ["W", -1.121, 6.441, 10.267], ["Si", 0.018, 4.143, 10.705], ["Si", 1.134, 1.831, 10.928], ["W", 0.005, 9.371, 11.145], ["Si", 1.119, 6.854, 11.473], ["Si", 2.303, 4.653, 11.998], ["W", 3.373, 2.31, 12.059], ["Si", 0.008, 0.041, 12.307], ["Si", -1.183, 7.555, 12.459], ["W", 0.027, 5.151, 13.187], ["Si", 1.106, 2.867, 13.51], ["Si", 2.273, 0.513, 13.545], ["W", 1.107, 8.115, 13.593], ["Si", -1.182, 7.568, 14.72], ["Si", 0.019, 0.115, 14.808], ["Si", 2.425, 4.816, 14.951], ["W", 3.423, 2.453, 15.012], ["Si", 1.062, 6.773, 15.647], ["W", 0.016, 9.504, 15.973], ["Si", 1.17, 1.952, 16.159], ["Si", -0.007, 4.234, 16.499], ["W", -1.169, 6.537, 16.938], ["Si", 2.281, 8.909, 17.16], ["Si", 3.402, 1.409, 17.403], ["W", 2.269, 3.729, 17.711], ["Si", 1.117, 6.03, 18.08], ["Si", 0.012, 8.382, 18.341], ["W", 1.136, 0.842, 18.643], ["Si", 0.026, 3.187, 18.919], ["Si", -1.136, 5.499, 19.283], ["W", 2.275, 7.858, 19.555], ["Si", 3.395, 0.319, 19.832], ["Si", 2.255, 2.665, 20.108], ["W", 1.129, 4.993, 20.463], ["Si", 0.022, 7.346, 20.755], ["Si", -1.117, 9.696, 21.029], ["W", -0.002, 2.14, 21.337], ["Si", 3.391, 4.47, 21.661], ["Si", 2.254, 6.827, 21.945], ["W", 1.141, 9.17, 22.244], ["Si", 2.255, 1.612, 22.544], ["Si", 1.115, 3.957, 22.843], ["W", -0.001, 6.304, 23.147], ["Si", -1.116, 8.649, 23.452]], "upper_crystal": {"fills_the_heights_above_A": 23.595, "vectors_A": [[-4.5146, 0.0, 0.0], [2.23, -9.8956, 0.0], [-1.1423, -2.8632, 0.9008]], "atoms_A": [["W", -2.227, 7.859, 19.541], ["Si", 0.032, 7.338, 20.748], ["Si", 2.26, 6.823, 21.938]]}}, "notes_on_the_results": {"doubts": ["In r²SCAN, PBEsol and PBEsol+SOC: the program didn't reach its target for the k-points.", "In r²SCAN, PBEsol, LAK and PBEsol+SOC: a crystal has few channels. ", "In the transmission's longer slab r²SCAN leaves a force of 0.21 eV/Å on a relaxed atom."]}, "run_times": ["r²SCAN relaxation between two leads, in our DFT code (111 atoms): 17 s on one H200.", "r²SCAN transmission in our DFT code (231 atoms): 470 s on one H200.", "PBEsol transmission in our DFT code (231 atoms): 437 s on one H200.", "LAK transmission in our DFT code, 2 runs (231 atoms): 367 to 612 s each on one H200.", "PBEsol+SOC transmission in our DFT code (231 atoms): 6,131 s on one H200."]}